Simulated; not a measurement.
{"formula": "MnIn2SeS3", "space_group": "P1", "property": "altermagnetism and spin splitting", "method": {"name": "r²SCAN+rVV10", "program": "dft", "known_error": "Its classing of a given order agreed with a second analysis for all 137 antiferromagnets in our tests, so it is as sure as the calculated order and structure."}, "notes": ["The remaining notes are on the crystal's structure and ground state.", "Without a U, the gap in r²SCAN+rVV10 of a compound with moments on an open d shell can be several times too narrow.", "r²SCAN+rVV10 can choose the wrong magnetic order, or give one to a crystal that really has none."], "values": {"is_altermagnet": false, "largest_spin_moment_within_a_sphere_μB": 4.18}, "structure": {"cell": {"a": 5.595, "b": 5.634, "c": 6.836, "alpha": 113.71, "beta": 113.7, "gamma": 90.39}, "sites": [["Mn", "1a", 0, 0, 0], ["In", "1a", 0.2358, 0.7473, 0.4897], ["In", "1a", 0.4888, 0.5038, 0.9924], ["Se", "1a", 0.6385, 0.1366, 0.7183], ["S", "1a", 0.0934, 0.6168, 0.7373], ["S", "1a", 0.3769, 0.3648, 0.2511], ["S", "1a", 0.8595, 0.8963, 0.2511]], "relaxed_in": "r²SCAN+rVV10", "starting_structure": "a calculated one from the Open Quantum Materials Database"}, "ground_state": {"method": "r²SCAN+rVV10", "program": "dft", "energy_above_hull_meV_per_atom": 48, "magnetic_order": "antiferromagnetic"}, "notes_on_the_results": {"notes": ["In the calculated order, spins are parallel out to 5.59 Å, and opposed in all of the Mn–Mn pairs at 5.63 Å and in none at 6.84 Å. The real crystal's pattern can be another.", "It isn't an altermagnet, since a translation takes one spin's atoms to the other's, which makes the two spins' bands the same at every k-point. None of the orders that were searched is one."]}}